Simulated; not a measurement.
{"formula": "Zr3Cu2Al", "space_group": "P4/mmm", "property": "magnetic ground state among collinear orders", "method": {"name": "r²SCAN", "program": "dft", "known_error": "On metals with no moment on V to Ni or in an f shell in our tests, it told rightly whether a magnet has a net moment or is an antiferromagnet in 4 of 7, gave moments to 7 of 18 that have no magnetic order, and made weak magnets' moments several times too large. Its competing phases and elements may have used any of our builds. Put on one zero, their energies agreed within 0.13 meV per atom in nine of ten, but about one magnetic run in fifty ended in another state."}, "notes": ["The moments are spins alone, and a site's is that within a sphere whose radius is about 0.4 of its atom's shortest bond.", "A label such as Zr1 counts that element's sites, in the structure's order."], "caution": "Some of these results are doubtful; see the notes after them.", "values": {"magnetic_order": "antiferromagnetic", "kind_of_order_is_decided_in_this_method": false, "net_moment_μB_per_formula_unit": 0.0, "site_moments_μB": {"Zr1": [0.29, -0.29], "Zr2": [0.05, -0.05], "Cu": [0.05, -0.05]}, "list_of_orders": [{"order": "parallel spins", "energy_meV_per_magnetic_atom": 0}, {"order": "the ground state's order (spins opposed in all of the Zr1–Zr1 pairs at 10.78 Å)", "energy_meV_per_magnetic_atom": 1.0}, {"order": "no moments", "energy_meV_per_magnetic_atom": 13.0}]}, "structure": {"cell": {"a": 3.158, "c": 10.782}, "sites": [["Zr", "1a", 0, 0, 0], ["Zr", "2g", 0, 0, 0.319], ["Cu", "2h", 0.5, 0.5, 0.1524], ["Al", "1d", 0.5, 0.5, 0.5]], "relaxed_in": "r²SCAN", "starting_structure": "a calculated one from the Alexandria database"}, "ground_state": {"method": "r²SCAN", "program": "dft", "energy_above_hull_meV_per_atom": 69}, "notes_on_the_results": {"notes": ["By their coarse meshes of k-points, the list's energies can be several meV off.", "The magnetic order is undecided, since the lowest states are too close to rank with confidence. One of them has a net moment of 0.6 μB per formula unit, and the values are for another. Spins are parallel out to 9.99 Å, and opposed in all of the Zr1–Zr1 pairs at 10.78 Å and in all at 11.24 Å. The spins form alternating (001) layers, 10.8 Å apart. DFT often gives a metal weak moments that the real one lacks, so this one's may not be real.", "This is the lowest state found from seven collinear starts. The list's distances and energies, per magnetic atom, are from rougher runs with fewer k-points, on the structure relaxed from parallel spins. With the full k-points, and relaxed only where that promised a gain, this state lies 2.7 meV per magnetic atom below parallel spins. Relaxing this order promised next to no gain, so its structure is the one to which the parallel start relaxed. The atoms that count as magnetic here are 1/3 of the Zr."]}}